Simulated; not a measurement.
{"formula": "KMn(CN)3", "space_group": "P2_1/c", "property": "phonon spectrum", "method": {"name": "harmonic phonons by finite displacements in r²SCAN", "program": "The DFT code for the forces and phonopy 4.13 for the interpolation, with our own scripts for the force constants and sums", "known_error": "In our tests of r²SCAN on magnetic insulators, mostly with a U, the highest optical frequency at Γ, without any longitudinal shift, was typically 1% from the measured one and at worst 35% (17 crystals), and the entropy, which lacks the spins' part, up to 22% too low (4)."}, "notes": ["The force constants are from frozen waves at 8 distinct wavevectors, on a superlattice that is at least 13 Å across.", "The LO–TO splitting is from Born charges and ε∞ found by perturbation theory with PBEsol+U, on the crystal as relaxed in PBEsol+U, with a U of 3.9 eV on Mn, so the longitudinal modes and the highest frequency are less sure than the rest.", "The sums over the modes are given whether or not the crystal survives to each temperature, and leave out anharmonicity, thermal expansion and the spins' part.", "The forces are those of its calculated ferrimagnetic order at 0 K.", "An instability between the calculated wavevectors could be missed, as could a weak one to a uniform strain.", "The Debye temperature is that of a Debye spectrum with the same mean frequency, and can lie far from the usual one, which rests on the sound waves.", "Wavevectors q are in the reciprocal axes of the conventional cell.", "The remaining notes are on the crystal's structure and ground state.", "r²SCAN can choose the wrong magnetic order, or give one to a crystal that really has none."], "caution": "Some of these results are doubtful; see the notes after them.", "values": {"has_imaginary_modes": false, "highest_frequency_cm-1": 2106, "optical_frequencies_at_gamma_cm-1": [45, 61, 63, 73, 76, 77, 80, 84, 85, 87, 88, 92, 94, 94, 104, 105, 106, 115, 122, 127, 131, 137, 145, 146, 151, 162, 171, 172, 175, 181, 182, 186, 192, 205, 207, 214, 221, 221, 229, 238, 240, 242, 243, 249, 255, 346, 346, 355, 356, 362, 370, 411, 417, 421, 421, 430, 434, 439, 440, 443, 450, 453, 454, 459, 467, 468, 469, 475, 477, 502, 502, 513, 513, 516, 519, 538, 540, 591, 593, 614, 615, 2048, 2056, 2057, 2057, 2058, 2062, 2062, 2063, 2064, 2076, 2098, 2106], "frequencies_at_zone_boundary_cm-1": {"q = (0, 0, 1/2)": [26, 26, 35, 35, 69, 69, 73, 73, 79, 79, 85, 85, 90, 90, 96, 96, 98, 98, 116, 116, 119, 119, 121, 121, 141, 141, 146, 146, 165, 165, 169, 169, 189, 189, 203, 203, 206, 206, 214, 214, 221, 221, 232, 232, 243, 243, 248, 248, 350, 350, 353, 353, 365, 365, 413, 413, 419, 419, 435, 435, 444, 444, 445, 445, 458, 458, 463, 463, 469, 469, 474, 474, 502, 502, 513, 513, 518, 518, 540, 540, 593, 593, 615, 615, 2054, 2054, 2056, 2056, 2058, 2058, 2063, 2063, 2073, 2073, 2102, 2102], "q = (0, 1/2, 0)": [43, 43, 56, 56, 70, 70, 73, 73, 79, 79, 84, 84, 93, 93, 100, 100, 102, 102, 114, 114, 116, 116, 121, 121, 126, 126, 147, 147, 156, 156, 174, 174, 188, 188, 201, 201, 206, 206, 215, 215, 216, 216, 232, 232, 239, 239, 248, 248, 347, 347, 354, 354, 366, 366, 414, 414, 424, 424, 436, 436, 437, 437, 447, 447, 454, 454, 463, 463, 468, 468, 480, 480, 501, 501, 514, 514, 517, 517, 538, 538, 593, 593, 615, 615, 2052, 2052, 2057, 2057, 2060, 2060, 2065, 2065, 2073, 2073, 2099, 2099], "q = (1/2, 0, 1/2)": [44, 44, 59, 59, 69, 69, 71, 71, 79, 79, 86, 86, 94, 94, 96, 96, 98, 98, 111, 111, 119, 119, 124, 124, 134, 134, 139, 139, 163, 163, 173, 173, 192, 192, 196, 196, 210, 210, 213, 213, 220, 220, 230, 230, 233, 233, 250, 250, 349, 349, 353, 353, 364, 364, 413, 413, 424, 424, 436, 436, 443, 443, 447, 447, 449, 449, 464, 464, 467, 467, 475, 475, 502, 502, 513, 513, 518, 518, 541, 541, 592, 592, 615, 615, 2051, 2051, 2056, 2056, 2059, 2059, 2069, 2069, 2073, 2073, 2099, 2099], "q = (1/2, 0, 0)": [47, 53, 59, 65, 65, 70, 76, 78, 79, 79, 82, 84, 91, 93, 98, 103, 105, 108, 116, 118, 119, 122, 123, 125, 128, 130, 135, 147, 147, 154, 164, 168, 188, 192, 200, 206, 207, 209, 213, 214, 221, 224, 226, 226, 234, 235, 236, 236, 344, 348, 351, 354, 362, 366, 405, 409, 420, 425, 437, 440, 442, 445, 447, 449, 453, 456, 462, 464, 466, 469, 472, 472, 501, 503, 512, 515, 517, 517, 540, 545, 592, 592, 612, 617, 2051, 2052, 2053, 2054, 2056, 2061, 2069, 2069, 2070, 2073, 2098, 2098], "q = (1/2, 1/2, 1/2)": [48, 48, 50, 50, 61, 61, 75, 75, 78, 78, 85, 85, 87, 87, 94, 94, 98, 98, 110, 110, 122, 122, 126, 126, 135, 135, 146, 146, 169, 169, 174, 174, 183, 183, 189, 189, 203, 203, 207, 207, 228, 228, 236, 236, 244, 244, 250, 250, 349, 349, 357, 357, 365, 365, 410, 410, 422, 422, 428, 428, 439, 439, 442, 442, 454, 454, 469, 469, 472, 472, 475, 475, 502, 502, 514, 514, 517, 517, 541, 541, 592, 592, 615, 615, 2056, 2056, 2057, 2057, 2061, 2061, 2067, 2067, 2073, 2073, 2100, 2100], "q = (0, 1/2, 1/2)": [52, 52, 64, 64, 67, 67, 73, 73, 87, 87, 87, 87, 95, 95, 102, 102, 102, 102, 114, 114, 114, 114, 116, 116, 130, 130, 147, 147, 150, 150, 164, 164, 199, 199, 201, 201, 207, 207, 210, 210, 216, 216, 217, 217, 240, 240, 246, 246, 346, 346, 350, 350, 366, 366, 408, 408, 423, 423, 437, 437, 446, 446, 449, 449, 451, 451, 463, 463, 467, 467, 479, 479, 501, 501, 514, 514, 516, 516, 539, 539, 593, 593, 615, 615, 2052, 2052, 2057, 2057, 2058, 2058, 2068, 2068, 2069, 2069, 2099, 2099], "q = (1/2, 1/2, 0)": [53, 53, 56, 56, 69, 69, 70, 70, 74, 74, 82, 82, 90, 90, 98, 98, 104, 104, 117, 117, 118, 118, 120, 120, 134, 134, 143, 143, 168, 168, 176, 176, 184, 184, 196, 196, 198, 198, 218, 218, 219, 219, 228, 228, 241, 241, 244, 244, 348, 348, 357, 357, 364, 364, 406, 406, 420, 420, 429, 429, 442, 442, 450, 450, 452, 452, 468, 468, 470, 470, 475, 475, 502, 502, 514, 514, 516, 516, 542, 542, 592, 592, 615, 615, 2052, 2052, 2060, 2060, 2063, 2063, 2065, 2065, 2070, 2070, 2099, 2099]}, "dispersion_cm-1": {"(ζ, 0, 0)": {"ζ = 0": [0, 0, 0, 45, 61, 63, 73, 76, 77, 80, 83, 85, 87, 89, 93, 95, 104, "…", 2064, 2076, 2077, 2099, 2106], "ζ = 1/4*": [34, 42, 48, 51, 52, 69, 74, 76, 79, 80, 81, 81, 85, 94, 96, "…", 2069, 2073, 2074, 2099, 2102], "ζ = 1/2": [47, 53, 59, 65, 65, 69, 77, 78, 79, 79, 82, 84, 91, 93, 98, "…", 2069, 2070, 2073, 2098, 2098]}, "(0, ζ, 0)": {"ζ = 0": [0, 0, 0, 45, 61, 63, 73, 76, 78, 80, 84, 87, 87, 88, 92, 94, 95, "…", 2063, 2076, 2077, 2099, 2106], "ζ = 1/4*": [21, 34, 46, 53, 60, 68, 70, 75, 78, 80, 82, 82, 84, 89, 91, "…", 2064, 2074, 2075, 2098, 2103], "ζ = 1/2": [43, 43, 56, 56, 70, 70, 73, 73, 79, 79, 84, 84, 93, 93, 100, 100, 102, 102, 114, 114, 116, 116, 121, 121, 126, 126, 147, 147, 156, 156, "…", 2057, 2057, 2060, 2060, 2065, 2065, 2073, 2073, 2099, 2099]}, "(0, 0, ζ)": {"ζ = 0": [0, 0, 0, 45, 63, 63, 73, 76, 77, 80, 83, 85, 87, 92, 94, 95, 104, "…", 2064, 2074, 2076, 2099, 2106], "ζ = 1/4*": [13, 18, 39, 42, 52, 67, 72, 78, 78, 82, 84, 85, 91, 91, 95, "…", 2064, 2073, 2075, 2099, 2104], "ζ = 1/2": [26, 26, 35, 35, 69, 69, 73, 73, 79, 79, 85, 85, 90, 90, 96, 96, 98, 98, 116, 116, 119, 119, 121, 121, 141, 141, 146, 146, 165, 165, "…", 2056, 2056, 2058, 2058, 2063, 2063, 2073, 2073, 2102, 2102]}}, "density_of_states": {"bin_width_cm-1": 200, "percent_of_modes": [37, 19, 29, 2, 0, 0, 0, 0, 0, 0, 12]}, "mean_frequency_cm-1": 503, "mean_frequency_by_element_cm-1": {"K": 91, "Mn": 248, "C": 701, "N": 528}, "debye_temperature_of_the_mean_frequency_K": 966, "widest_gap_cm-1": 1431, "branch_groups": [{"branches": 48, "range_cm-1": [0, 270], "kinetic_energy_percent": {"N": 43, "K": 25, "Mn": 19, "C": 14}}, {"branches": 6, "range_cm-1": [344, 370], "kinetic_energy_percent": {"C": 65, "N": 34}}, {"branches": 18, "range_cm-1": [405, 480], "kinetic_energy_percent": {"C": 58, "N": 37}}, {"branches": 2, "range_cm-1": [501, 503], "kinetic_energy_percent": {"C": 87, "N": 12}}, {"branches": 4, "range_cm-1": [512, 519], "kinetic_energy_percent": {"C": 88, "N": 12}}, {"branches": 2, "range_cm-1": [538, 545], "kinetic_energy_percent": {"C": 51, "Mn": 36, "N": 13}}, {"branches": 2, "range_cm-1": [591, 595], "kinetic_energy_percent": {"C": 57, "Mn": 34}}, {"branches": 2, "range_cm-1": [612, 617], "kinetic_energy_percent": {"C": 56, "Mn": 35}}, {"branches": 10, "range_cm-1": [2048, 2078], "kinetic_energy_percent": {"C": 55, "N": 45}}, {"branches": 2, "range_cm-1": [2097, 2106], "kinetic_energy_percent": {"C": 56, "N": 44}}], "zero_point_energy_meV_per_atom": 93.6, "vibrational_free_energy_meV_per_atom": {"50 K": 93, "100 K": 91, "200 K": 78, "298 K": 59, "600 K": -36, "1000 K": -213}, "vibrational_entropy_J_per_K_mol_atoms": {"50 K": 2.6, "100 K": 7.4, "200 K": 16.0, "298 K": 22.7, "600 K": 36.6, "1000 K": 47.9}, "isochoric_heat_capacity_J_per_K_mol_atoms": {"50 K": 4.7, "100 K": 9.5, "200 K": 15.3, "298 K": 18.2, "600 K": 21.3, "1000 K": 23.0}, "isochoric_specific_heat_at_298_K_J_per_g_K": 0.845, "mean_on_site_force_constant_N_per_m": {"K": 22, "Mn": 310, "C": 658, "N": 589}, "rms_displacement_along_one_axis_at_298_K_Å": null, "rms_displacement_along_one_axis_at_0_K_Å": null, "rms_displacement_by_axis_at_298_K_Å": null}, "structure": {"cell": {"a": 6.777, "b": 7.376, "c": 11.997, "beta": 123.34}, "sites": [["K", "4e", 0.2178, 0.0769, 0.7447], ["Mn", "2a", 0, 0, 0], ["Mn", "2d", 0.5, 0, 0.5], ["C", "4e", 0.2384, 0.1485, 0.4646], ["C", "4e", 0.3182, 0.7202, 0.9611], ["C", "4e", 0.3836, 0.0179, 0.3137], ["N", "4e", 0.0807, 0.2414, 0.4434], ["N", "4e", 0.205, 0.648, 0.4378], ["N", "4e", 0.3122, 0.032, 0.2002]], "relaxed_in": "r²SCAN", "starting_structure": "a measured one from the Crystallography Open Database"}, "ground_state": {"method": "r²SCAN", "program": "dft", "energy_above_hull_meV_per_atom": 138, "magnetic_order": "ferrimagnetic", "kind_of_order_is_decided_in_this_method": false}, "notes_on_the_results": {"notes": ["No mode is imaginary at the wavevectors that were calculated. Between them the interpolation dips to 13i cm⁻¹ in a few modes, which is probably its own error. Calculated directly at q = (1/6, 1/6, 0), where it gave 13i, the lowest mode is 22 cm⁻¹.", "The optical frequencies at Γ are without the shift of the longitudinal modes, which takes none above the highest.", "The zone's boundary is listed only where a wave doubles the cell. The softest mode there has 30% of its kinetic energy on Mn, 26% on N, 25% on K and 19% on C, and moves the atoms mostly along a.", "The displacements are unsettled and may be far off, and the sums at 50 to 200 K are less sure than the rest, since they rest on the longest waves, which the interpolation makes too soft.", "The dispersion's lines are in the reciprocal axes of the conventional cell, and run from Γ up to the wave that doubles the primitive cell. A point with * is interpolated, which is least sure for the lowest branches, and can make a real mode imaginary. At ζ = 0 the longitudinal modes have their shift for that direction. Here the interpolation may well make the lowest modes too soft. Only the lowest and the highest modes are listed, and … stands for the rest.", "The remaining notes are on the crystal's structure and ground state.", "The magnetic order is undecided, since the lowest states are too close to rank with confidence.", "Against the structure on which the magnetic orders were first compared, the lowest one's relaxation strains the crystal by up to 3.0% and shifts atoms by up to 0.08 Å.", "Calculated moments can open a gap as narrow as this crystal's in one that is really a metal, as r²SCAN's do in TaSe₂, though a real gap may also be wider."]}, "run_times": {"this_property": ["r²SCAN single point, 228 runs (spin-polarised): from 68 s (32 atoms, 128 k-points) to 12 min (64 atoms, 64 k-points) on 16 vCPUs, summing to 19 h.", "r²SCAN single point, 49 runs (192 atoms, 24 k-points, spin-polarised): 8.1 to 17 min each on 32 vCPUs, summing to 11 h.", "PBEsol+U single point, 2 runs (32 atoms, 24 k-points, spin-polarised): 30 to 43 s each on 4 vCPUs.", "PBEsol+U single point (32 atoms, 72 k-points, spin-polarised): 10 s on 16 vCPUs (AMD EPYC).", "PBEsol+U search for the lowest filling of the orbitals (32 atoms, 6 k-points, spin-polarised, light settings): 2.0 min on 4 vCPUs (Intel Xeon).", "PBEsol+U relaxation (32 atoms, 24 k-points, spin-polarised, 6 steps): 19 s on 16 vCPUs (Intel Xeon).", "PBEsol+U single point with band energies, 2 runs (32 atoms, 72 k-points, spin-polarised): 41 s (bands at 54 k-points) and 46 s (bands at 25 k-points) on 16 vCPUs (Intel Xeon).", "PBEsol+U DFPT permittivity and Born charges with their ground state (32 atoms, 36 k-points, further k-points of its own for the field's response, spin-polarised): 8.8 min on 16 vCPUs (Intel Xeon).", "phonopy, phonon spectrum and thermal properties from given force constants (32 atoms): 8 s on 4 vCPUs (AMD EPYC).", "phonopy, phonon density of states from given force constants (32 atoms): 3 s on 4 vCPUs (AMD EPYC).", "phonopy, phonon dispersion from given force constants (32 atoms): 1 s on 4 vCPUs (AMD EPYC).", "Together these used 646 vCPU-hours."]}}